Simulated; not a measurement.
{"formula": "MgCoMn3O8", "space_group": "C2/m", "property": "band gap", "method": {"name": "HSE06, without phonons or spin–orbit coupling", "program": "dft", "known_error": "In our tests on 44 magnetic insulators of 3d metals, HSE06 missed the measured gap, mostly an edge of absorption, by 0.7 eV on average, and was usually too wide."}, "notes": ["The least direct gap is taken within one spin.", "If this gap lies between the filled and the empty d levels of Co, HSE06 may overstate it, since in pyrite it sets such levels over 1 eV farther apart than GW does (Zhang and Jiang, 2021, Front. Chem. 9, 747972).", "HSE06's band edges were sought on its k-mesh, at points where the ground state's bands lie at or near their edges, and where its own levels pointed to a narrower gap. So a place that symmetry doesn't fix is usually taken from those bands, and is only rough.", "Excitations within a partly filled d shell can absorb light far below this gap.", "Coordinates of k are in the reciprocal axes of the conventional cell.", "The remaining notes are on the crystal's structure and ground state.", "r²SCAN+U can choose the wrong magnetic order, or give one to a crystal that really has none."], "caution": "The crystal's structure or ground state is in some doubt; see the notes after the results.", "values": {"band_gap_eV": 2.58, "gap_type": "indirect", "valence_top_at": "Γ", "conduction_bottom_at": "zone-boundary point k = (1, 0, 0)", "least_direct_gap_eV": 3.08, "least_direct_gap_at": "near k = (0, 0.39, 0.5)", "sizes_of_the_largest_moments_within_atomic_spheres_μB": {"Mn": 3.37}}, "structure": {"cell": {"a": 10.119, "b": 5.644, "c": 5.808, "beta": 122.69}, "sites": [["Mg", "2a", 0, 0, 0], ["Co", "2c", 0, 0, 0.5], ["Mn", "2d", 0, 0.5, 0.5], ["Mn", "4f", 0.25, 0.25, 0.5], ["O", "4i", 0.2274, 0, 0.6966], ["O", "4i", 0.2415, 0, 0.2753], ["O", "8j", 0.0253, 0.2467, 0.2998]], "relaxed_in": "r²SCAN+U (U = 2.3 eV on Co and 1.7 eV on Mn)", "starting_structure": "a calculated one from the Materials Project"}, "ground_state": {"method": "r²SCAN+U", "program": "dft", "energy_above_hull_meV_per_atom": 80, "band_gap_eV": 1.09, "magnetic_order": "ferromagnetic", "kind_of_order_is_decided_in_this_method": false}, "notes_on_the_results": {"notes": ["Both edges belong to the majority spin.", "The remaining notes are on the crystal's structure and ground state.", "The magnetic order is undecided, since the lowest states are too close to rank with confidence.", "The gap depends on the order: in r²SCAN+U and on the same k-points, another state, with opposed spins and no net moment, has a gap that is 0.10 eV wider."]}, "run_times": {"this_property": ["HSE06 single point with band energies (13 atoms, 48 k-points, bands at 4 k-points, spin-polarised): 54 s on 16 vCPUs (Intel Xeon)."]}}